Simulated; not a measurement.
{"material": "amorphous SiO₂/largely crystalline HfO₂ with an oxide layer of 50% Ce and 50% Nb", "family": "dipole layers between amorphous silica and largely crystalline hafnia", "design": {"dopant": "Nb", "codopant": "Ce", "share": 50}, "added_cations_1e14_per_cm2": {"Ce": 3.63, "Nb": 3.63}, "method": "Learned potentials made this structure. NEP89 quenched the two films, and PET-MAD relaxed them, and then, with every mass set to 25 u, melted the middle of the stack at 5000 K, held it at 3200 K for 4.5 ps, cooled it to 1400 K in 9 ps and then to 100 K, and relaxed it. r²SCAN at 500 eV (PAW, Γ point, dipole correction) then relaxed it for up to 12 steps, towards 0.12 eV/Å. Atoms tagged 0 stayed where the potentials put them, and those tagged 2 moved as one body. The undoped stacks' and crystalline oxides' values were calculated beforehand in the DFT code, with the same PAW files. A threshold shift is the vacuum step of a blank, which is the same stack with a layer of HfO₂, less this stack's.", "check_against_measurements": "This method missed its check: for six elements, differences between mean shifts were 0.32 V off, where 0.25 was allowed and predicting no change gives 0.44. That supports a large change's direction, and not its size. The other quantities are unchecked. No measured shift was compared for Ce. No measured shift was compared for Nb.", "limits": "There is no silicon channel, gate metal or fixed charge, and the layer was put at the interface by hand. The potentials have no explicit long-range electrostatics. PET-MAD's energies favour large dipoles more than r²SCAN's do, so it probably exaggerates differences between layers. The slab's free faces can set its gap. The melt's height is fixed by an assumed volume for each oxide, which the added thickness mostly repeats.", "note": "This is one small glass. Its step scatters from glass to glass by 0.6 to 1.2 V, depending on the layer, so only the mean of many is a prediction. A state's shares are as the DFT code divides it among the atoms, and another division would give other shares.", "zero_of_the_shifts": "The blank only adds HfO₂ to HfO₂, which should shift nothing, yet its vacuum step lies 0.26 ± 0.05 V from that of the stack with no layer, for an unknown cause. So the zero of these shifts is unsure by about that much, and those from the blank were mostly more negative than the measured ones.", "threshold_shift_of_all_cells_V": {"mean": -0.477, "standard_error": 0.052, "cells": 123, "mean_from_the_stack_with_no_layer": -0.204}, "r2SCAN": {"vacuum_step_hafnia_less_silica_eV": -0.742, "slab_gap_eV": 0.924, "highest_filled_state_shares": {"O": 0.95, "Si": 0.0, "Hf": 0.05, "Nb": 0.0, "Ce": 0.0}, "lowest_empty_state_shares": {"O": 0.04, "Si": 0.0, "Hf": 0.0, "Nb": 0.0, "Ce": 0.96}, "threshold_shift_V": -0.778, "largest_force_left_eV_per_angstrom": 0.077, "dopants": {"Ce": {"effective_coordination_number": 4.86, "oxygen_bond_angstrom": 2.21, "share_of_its_oxygens_on_Si": 0.21, "share_of_its_oxygens_on_Hf": 0.58}, "Nb": {"effective_coordination_number": 4.72, "oxygen_bond_angstrom": 1.93, "share_of_its_oxygens_on_Si": 0.21, "share_of_its_oxygens_on_Hf": 0.58}}, "Si_O_Si_bridges": 44, "oxygens_on_one_Si": 8, "O_O_bonds": 0}, "structure_from_the_learned_potentials": {"cell_angstrom": [10.5, 10.5, 30.0], "elements": "O Si O Si O O O Si O O Si Si O O Si Si O Si O Si O O O O O O Si O O Si Si O Si O O O O O O O O O Si O Si Si Si Si O O O O O O O O Si Si O O O O Si Si O O Si O O O O Si O O Hf O Hf O O O O O O O Hf Hf O Hf O O O O O O O O O O O Hf O Hf O O O Hf Hf O Hf O Hf O O O O Hf O O O O O Hf Hf Hf O Hf O Hf O O O O O Hf Hf O Hf Hf Hf O Hf O Hf O O Nb O Ce O Nb Nb O O O O O Ce Nb O O O O O O O Ce O O Ce O", "tags": "10011010111001110001011000111001110010000001100101111000100010110011111012112111111111122212211122222221211122212221212122211111222121122221112211111111111111111111111111", "positions_angstrom": [[5.534, 1.588, 12.2], [8.084, 5.656, 6.708], [2.458, 1.23, 7.904], [1.721, 0.923, 12.203], [4.162, 6.403, 10.09], [4.621, 7.228, 5.613], [2.517, 2.972, 9.911], [8.967, 0.831, 7.293], [4.561, 8.513, 11.932], [6.324, 7.868, 10.409], [2.94, 3.465, 11.357], [7.81, 8.662, 6.91], [7.625, 8.585, 8.543], [8.475, 6.48, 10.828], [1.942, 6.151, 12.161], [6.654, 9.233, 9.639], [8.011, 5.58, 8.337], [2.859, 3.557, 5.875], [8.404, 7.239, 6.381], [7.221, 7.124, 11.567], [5.014, 1.647, 7.351], [7.706, 8.022, 12.787], [9.368, 3.501, 12.823], [6.356, 9.006, 6.278], [0.539, 3.223, 8.073], [4.599, 8.04, 8.077], [5.774, 2.849, 11.217], [9.392, 4.239, 10.21], [5.993, 6.199, 12.114], [5.016, 5.669, 6.027], [3.93, 6.607, 8.503], [8.747, 9.36, 14.919], [1.229, 7.38, 9.36], [1.862, 4.595, 11.706], [9.648, 1.973, 6.344], [4.716, 5.544, 7.605], [1.285, 0.643, 10.644], [10.43, 6.488, 9.061], [6.643, 5.344, 5.943], [5.637, 10.237, 8.866], [2.336, 6.854, 8.261], [2.965, 3.714, 7.487], [6.07, 1.26, 8.498], [7.156, 10.226, 10.83], [4.601, 6.9, 11.59], [10.417, 3.417, 6.554], [4.815, 8.59, 6.547], [8.496, 0.348, 11.508], [9.85, 0.458, 8.587], [9.658, 9.832, 10.989], [9.54, 1.951, 15.112], [2.777, 2.169, 12.296], [1.58, 7.137, 10.926], [3.967, 4.629, 5.28], [7.546, 1.38, 7.851], [0.984, 8.976, 9.152], [10.316, 2.7, 13.866], [3.644, 0.997, 6.762], [3.87, 9.921, 6.332], [9.304, 4.615, 6.323], [4.504, 3.854, 11.365], [1.226, 3.705, 5.572], [9.093, 5.7, 9.56], [8.701, 3.323, 11.353], [8.76, 9.914, 6.505], [3.258, 1.998, 5.516], [0.204, 10.25, 9.794], [4.393, 7.093, 18.425], [5.889, 2.297, 9.701], [7.127, 3.67, 11.534], [8.183, 0.67, 13.054], [2.073, 2.758, 8.439], [1.409, 0.105, 20.378], [3.079, 9.155, 22.898], [10.299, 1.583, 17.052], [8.344, 7.361, 21.099], [1.327, 8.04, 23.183], [8.606, 3.674, 17.271], [1.268, 7.829, 21.034], [8.068, 7.935, 17.01], [0.462, 1.441, 13.071], [3.362, 4.904, 18.495], [4.73, 7.922, 20.97], [1.526, 2.474, 17.056], [3.047, 6.665, 20.228], [4.946, 3.924, 19.535], [8.528, 2.494, 20.976], [10.078, 0.128, 24.286], [8.326, 4.225, 24.712], [4.825, 4.224, 24.72], [9.4, 10.213, 19.696], [8.329, 1.419, 24.661], [1.329, 9.479, 24.71], [6.83, 4.705, 20.196], [6.267, 5.36, 17.722], [1.392, 5.398, 20.095], [10.077, 9.155, 22.897], [8.326, 9.477, 24.712], [4.827, 6.668, 24.663], [3.079, 5.375, 24.288], [10.074, 1.378, 22.702], [3.079, 0.124, 24.289], [1.324, 6.669, 24.655], [9.275, 5.178, 19.417], [1.323, 1.42, 24.659], [4.815, 9.08, 18.943], [10.19, 6.554, 20.615], [1.36, 2.602, 20.937], [6.577, 0.126, 24.288], [3.08, 3.905, 22.897], [8.326, 2.789, 23.186], [6.202, 9.974, 14.729], [6.573, 3.906, 22.899], [3.079, 1.378, 22.706], [4.828, 9.476, 24.716], [10.191, 1.344, 20.639], [6.572, 6.629, 22.706], [7.765, 5.501, 15.418], [6.575, 9.157, 22.896], [6.624, 1.986, 15.647], [10.077, 6.627, 22.702], [8.326, 8.04, 23.186], [6.576, 5.374, 24.29], [3.16, 1.382, 20.636], [4.676, 2.713, 21.084], [8.04, 9.448, 18.346], [6.287, 10.394, 18.183], [1.667, 3.784, 18.6], [1.33, 4.227, 24.712], [3.078, 6.628, 22.705], [4.831, 1.419, 24.664], [3.922, 10.192, 17.357], [8.328, 6.666, 24.656], [6.83, 3.933, 16.279], [8.132, 3.496, 19.285], [10.078, 3.903, 22.897], [4.827, 8.038, 23.187], [1.329, 2.789, 23.185], [10.078, 5.375, 24.285], [3.423, 2.443, 18.889], [6.424, 6.686, 20.621], [2.599, 8.481, 19.017], [4.826, 2.788, 23.189], [6.576, 1.38, 22.705], [10.315, 6.781, 15.658], [0.925, 9.239, 19.113], [10.153, 7.756, 18.887], [7.332, 7.668, 14.883], [8.539, 0.421, 16.944], [7.872, 0.445, 14.953], [1.152, 5.565, 15.246], [0.675, 10.296, 17.612], [2.811, 6.043, 15.841], [0.813, 3.782, 14.547], [1.045, 6.328, 13.464], [10.137, 2.442, 18.901], [4.729, 10.298, 12.918], [4.564, 5.948, 16.863], [4.585, 5.483, 20.737], [6.695, 8.207, 19.295], [0.715, 4.97, 17.213], [4.8, 4.103, 16.149], [3.473, 6.353, 12.607], [6.313, 2.802, 18.383], [2.565, 10.244, 12.89], [9.199, 6.032, 17.312], [5.329, 7.124, 15.677], [4.343, 10.457, 20.219], [4.89, 1.366, 17.16], [8.84, 1.793, 10.845]]}, "structure_after_r2SCAN": {"cell_angstrom": [10.5, 10.5, 30.0], "elements": "O Si O Si O O O Si O O Si Si O O Si Si O Si O Si O O O O O O Si O O Si Si O Si O O O O O O O O O Si O Si Si Si Si O O O O O O O O Si Si O O O O Si Si O O Si O O O O Si O O Hf O Hf O O O O O O O Hf Hf O Hf O O O O O O O O O O O Hf O Hf O O O Hf Hf O Hf O Hf O O O O Hf O O O O O Hf Hf Hf O Hf O Hf O O O O O Hf Hf O Hf Hf Hf O Hf O Hf O O Nb O Ce O Nb Nb O O O O O Ce Nb O O O O O O O Ce O O Ce O", "tags": "10011010111001110001011000111001110010000001100101111000100010110011111012112111111111122212211122222221211122212221212122211111222121122221112211111111111111111111111111", "positions_angstrom": [[5.549, 1.6, 12.226], [8.084, 5.656, 6.708], [2.458, 1.23, 7.904], [1.601, 0.924, 12.21], [4.157, 6.407, 10.095], [4.621, 7.228, 5.613], [2.478, 3.011, 9.919], [8.967, 0.831, 7.293], [4.493, 8.573, 11.89], [6.296, 7.876, 10.405], [2.917, 3.434, 11.386], [7.81, 8.662, 6.91], [7.625, 8.585, 8.543], [8.433, 6.46, 10.814], [1.902, 6.138, 12.205], [6.648, 9.232, 9.633], [8.011, 5.58, 8.337], [2.859, 3.557, 5.875], [8.404, 7.239, 6.381], [7.198, 7.132, 11.556], [5.014, 1.647, 7.351], [7.713, 8.013, 12.772], [9.256, 3.505, 12.826], [6.356, 9.006, 6.278], [0.539, 3.223, 8.073], [4.599, 8.04, 8.077], [5.75, 2.846, 11.216], [9.396, 4.234, 10.206], [5.94, 6.272, 12.164], [5.016, 5.669, 6.027], [3.93, 6.607, 8.503], [8.438, 9.325, 14.957], [1.23, 7.374, 9.364], [1.863, 4.552, 11.829], [9.648, 1.973, 6.344], [4.716, 5.544, 7.605], [1.217, 0.685, 10.636], [10.43, 6.488, 9.061], [6.643, 5.344, 5.943], [5.637, 10.237, 8.866], [2.336, 6.854, 8.261], [2.965, 3.714, 7.487], [6.07, 1.26, 8.498], [7.16, 10.23, 10.794], [4.547, 6.951, 11.593], [10.417, 3.417, 6.554], [4.815, 8.59, 6.547], [8.47, 0.336, 11.516], [9.85, 0.458, 8.587], [9.645, 9.825, 11.0], [9.278, 1.92, 15.09], [2.776, 2.074, 12.269], [1.564, 7.086, 10.927], [3.967, 4.629, 5.28], [7.546, 1.38, 7.851], [0.984, 8.976, 9.152], [10.14, 2.689, 13.906], [3.644, 0.997, 6.762], [3.87, 9.921, 6.332], [9.304, 4.615, 6.323], [4.474, 3.837, 11.392], [1.226, 3.705, 5.572], [9.092, 5.697, 9.559], [8.66, 3.327, 11.33], [8.76, 9.914, 6.505], [3.258, 1.998, 5.516], [0.177, 10.238, 9.793], [4.053, 7.019, 18.447], [5.844, 2.283, 9.705], [7.09, 3.707, 11.468], [8.125, 0.622, 13.054], [2.073, 2.758, 8.439], [0.912, 0.076, 20.39], [2.558, 9.146, 22.881], [9.877, 1.546, 17.089], [7.832, 7.344, 21.088], [0.806, 8.032, 23.167], [8.121, 3.639, 17.235], [0.737, 7.846, 20.999], [7.624, 7.867, 16.935], [0.394, 1.494, 13.106], [2.884, 4.912, 18.542], [4.235, 7.938, 20.928], [1.044, 2.504, 17.098], [2.558, 6.635, 20.252], [4.434, 3.91, 19.575], [8.014, 2.494, 20.958], [9.557, 0.119, 24.27], [7.805, 4.217, 24.696], [4.304, 4.216, 24.703], [8.904, 10.194, 19.686], [7.808, 1.411, 24.645], [0.808, 9.471, 24.694], [6.316, 4.72, 20.143], [5.953, 5.341, 17.6], [0.883, 5.405, 20.113], [9.556, 9.147, 22.88], [7.805, 9.469, 24.696], [4.306, 6.659, 24.646], [2.558, 5.366, 24.272], [9.553, 1.369, 22.685], [2.558, 0.116, 24.272], [0.803, 6.661, 24.639], [8.776, 5.161, 19.394], [0.802, 1.412, 24.642], [4.384, 9.022, 18.891], [9.662, 6.554, 20.598], [0.848, 2.589, 20.881], [6.056, 0.117, 24.272], [2.559, 3.897, 22.881], [7.804, 2.781, 23.17], [5.964, 9.9, 14.544], [6.052, 3.898, 22.882], [2.558, 1.37, 22.69], [4.307, 9.468, 24.699], [9.666, 1.319, 20.629], [6.051, 6.62, 22.69], [7.341, 5.419, 15.277], [6.054, 9.148, 22.88], [6.213, 1.886, 15.612], [9.556, 6.619, 22.686], [7.805, 8.032, 23.17], [6.055, 5.366, 24.274], [2.641, 1.367, 20.619], [4.16, 2.682, 21.082], [7.625, 9.363, 18.315], [5.88, 10.344, 18.155], [1.192, 3.796, 18.65], [0.809, 4.219, 24.696], [2.557, 6.62, 22.688], [4.31, 1.41, 24.648], [3.567, 10.082, 17.217], [7.807, 6.658, 24.64], [6.392, 3.889, 16.165], [7.627, 3.485, 19.264], [9.557, 3.895, 22.88], [4.306, 8.03, 23.171], [0.808, 2.781, 23.168], [9.557, 5.367, 24.269], [2.913, 2.45, 18.893], [5.917, 6.677, 20.616], [2.139, 8.383, 18.967], [4.305, 2.78, 23.172], [6.055, 1.372, 22.688], [9.808, 6.668, 15.513], [0.483, 9.189, 19.139], [9.622, 7.765, 18.862], [7.008, 7.607, 14.784], [8.124, 0.387, 16.911], [7.618, 0.417, 14.922], [0.798, 5.603, 15.255], [0.252, 10.262, 17.645], [2.404, 6.148, 15.949], [0.591, 3.788, 14.62], [0.955, 6.345, 13.468], [9.596, 2.414, 18.897], [4.52, 10.375, 12.914], [4.201, 5.952, 16.838], [4.087, 5.466, 20.788], [6.27, 8.178, 19.272], [0.276, 5.017, 17.224], [4.365, 4.102, 16.131], [3.433, 6.401, 12.625], [5.804, 2.77, 18.406], [2.374, 10.193, 12.891], [8.744, 5.952, 17.265], [4.97, 7.116, 15.65], [3.82, 10.494, 20.022], [4.489, 1.308, 17.243], [8.81, 1.788, 10.859]]}, "run_times": ["melt and quench of 2 cells with the learned potential PET-MAD, 64 runs (170 atoms): 2,594 to 6,460 s each on 4 vCPUs (AMD EPYC, Intel Xeon).", "r²SCAN relaxation, 128 runs (170 atoms): 470 to 13,228 s each on 16 vCPUs (AMD EPYC, Intel Xeon).", "HSE06 single point, 4 runs (170 atoms): 803 to 1,091 s each on 16 vCPUs (AMD EPYC)."]}